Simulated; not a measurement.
{"formula": "Ta2NbIn", "space_group": "P4/mmm", "property": "orbital make-up of the electronic states", "method": {"name": "r²SCAN, with Löwdin's projections of the states", "program": "our DFT code", "known_error": "In our tests on 61 crystals, our DFT code and VASP agreed within 0.05 eV on a centre and 1 point on a share nine times in ten, but another choice of orbitals often changes a share by 10 to 60% of itself, and typically moves a centre by 0.1 eV, or by 0.3 for an early metal's d and 0.7 for a metal's p."}, "notes": ["Our DFT code projects the states on free atoms' orbitals, made orthogonal by Löwdin's method, and our own script averages over energy, so counts and shares are approximate.", "A shell's centre is the mean energy of the middle 80% of its filled states, over all its element's atoms, and its marks are the means around their 10% and 90% points. Its count includes its share of the bonds, so a formally empty shell has one too.", "Energies are from the Fermi level, and states are counted down to −17 eV. A shell may have gaps between its marks, so its centre is a mean and needn't be a level. Weight in a distant band can pull a mark far out, and the centre too.", "Densities of states are of both spins, and are converged to about 5%, except beside narrow peaks and in dips. Those at the Fermi level are averaged over about 0.1 eV, so beside a steep edge they take in its tail.", "The rest of the states lies in shells that aren't named, such as most elements' outer s, or in no orbital, as between the atoms. Most metals' empty p shells aren't projected on, so their neighbours' counts and shares take in part of that weight.", "These states are calculated without spin–orbit coupling, which would split In 5p and Ta 5d."], "values": {"filled_shells": {"Ta 5d": {"electrons_per_atom": 4.0, "centre_eV": -2.0, "lower_mark_eV": -4.5, "upper_mark_eV": -0.6}, "Nb 4d": {"electrons_per_atom": 4.3, "centre_eV": -1.9, "lower_mark_eV": -4.1, "upper_mark_eV": -0.6}, "In 5s": {"electrons_per_atom": 1.0, "centre_eV": -6.94, "lower_mark_eV": -8.5, "upper_mark_eV": -4.1}, "In 5p": {"electrons_per_atom": 2.5, "centre_eV": -3.04, "lower_mark_eV": -5.7, "upper_mark_eV": -0.8}}, "states_at_the_fermi_level_per_eV_per_atom": 0.45, "mean_states_per_eV_per_atom_in_ranges_from_the_fermi_level": {"−1.5 to 0 eV": 0.95, "−0.3 to 0 eV": 0.46, "0 to 0.3 eV": 0.62, "0 to 1.5 eV": 0.6}, "shares_at_the_fermi_level_percent": {"Ta 5d": 66, "Nb 4d": 20, "In 5p": 4, "the rest": 9}, "states_at_the_fermi_level_per_eV_per_atom_of_its_element": {"Ta 5d": 0.59, "Nb 4d": 0.37, "In 5s": 0.005, "In 5p": 0.063}}, "structure": {"cell": {"a": 4.495, "c": 3.672}, "sites": [["Ta", "2e", 0, 0.5, 0.5], ["Nb", "1a", 0, 0, 0], ["In", "1c", 0.5, 0.5, 0]], "relaxed_in": "r²SCAN", "starting_structure": "a calculated one from the Alexandria database"}, "ground_state": {"method": "r²SCAN", "program": "our DFT code", "energy_above_hull_meV_per_atom": 72, "magnetic_order": "none"}, "notes_on_the_results": {"notes": ["Within 1.5 eV of the Fermi level the density of states, per eV and atom and averaged over about 0.1 eV, is highest (1.44) at −1.40 eV. Within 1.5 eV of the Fermi level it is lowest (0.42) at −0.05 eV."]}, "run_times": {"this_property": ["Our DFT code, r²SCAN single point with density of states (4 atoms, 640 k-points, 4,050-point k-mesh for the density of states): 48 s on 4 vCPUs (Intel Xeon)."]}}